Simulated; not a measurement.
{"formula": "Bi12GeO20", "space_group": "I23", "property": "the electronic and static permittivities, Born charges and optical vibrations at Γ", "method": {"name": "the dielectric response, starting from the crystal as relaxed in r²SCAN+D3", "program": "our DFT code", "run_in": "r²SCAN+D3", "as_run": ["Our DFT code calculated the response to a field and the vibrations at Γ by perturbation theory in r²SCAN+D3, for the relaxed crystal."], "by_quantity": ["birefringence: r²SCAN+D3, of the electrons alone, at long wavelengths; in size", "refractive index: r²SCAN+D3, of the electrons alone, at long wavelengths"], "in_general": "Perturbation theory gives the electronic permittivity and, except in most magnets, the Born charges. Where it can't take the ground state's functional, another stands in. Harmonic vibrations give the ions' part. Against measurements, r²SCAN's electronic permittivity was typically 5% off (HSE06's 2%), at worst 31% high or 66% low, and the top frequency 3%. Across 120 crystals, r²SCAN's static permittivity was typically 4% off below 20, and 21% above. Our DFT code gives the electrons' response and force constants. A repeat uses VASP. Our own scripts take slopes where runs give only forces or Berry phases, impose symmetry and sum rules, find the modes, and apply Gonze and Lee's formulas."}, "notes": ["Our DFT code calculated the response to a field and the vibrations at Γ by perturbation theory in r²SCAN+D3, for the relaxed crystal."], "values": {"electronic_permittivity": 5.75, "static_permittivity": 34.1, "refractive_index": 2.399, "birefringence": 0, "lowest_optical_vibration_at_Γ_in_cm⁻¹": 48, "highest_vibration_at_Γ_without_the_longitudinal_shift_in_cm⁻¹": 716, "highest_vibration_at_Γ_with_the_longitudinal_shift_in_cm⁻¹": 716}, "structure": {"cell": {"a": 10.126}, "sites": [["Bi", "24f", 0.0157, 0.1754, 0.6808], ["Ge", "2a", 0, 0, 0], ["O", "8c", 0.1008, 0.1008, 0.1008], ["O", "8c", 0.305, 0.305, 0.305], ["O", "24f", 0.0128, 0.3662, 0.2491]], "relaxed_in": "r²SCAN+D3", "starting_structure": "a measured one from the Crystallography Open Database"}, "notes_on_the_results": {"notes": ["Electronic permittivity ε∞, with the ions held: 5.75. Well below the gap and above the vibrations, the mean gives a refractive index of 2.399.", "Born charges in e, as means over directions: Bi +4.30 (principal values +3.39, +4.45 and +5.05), Ge +3.29, O1 −2.66, O2 −2.84 (principal values −3.63, −3.63 and −1.27), O3 −2.74 (principal values −3.99, −2.58 and −1.64).", "Static permittivity, with the ions free and the cell held: 34.1. Of the 28.3 that the ions add to the mean, 8.15 comes from the vibration at 106 cm⁻¹ (kinetic energy 63% Bi and 28% O), 4.97 from that at 123 cm⁻¹ (35% Bi, 34% O and 31% Ge) and 3.35 from that at 235 cm⁻¹ (93% O). The lowest vibration that adds 0.1 or more is at 48 cm⁻¹ (96% Bi), and adds 2.83. The polar vibrations' mean frequency, weighted by what each adds and taken over inverse squares, is 92 cm⁻¹.", "Optical vibrations at Γ, without the longitudinal shift, run from 48 to 716 cm⁻¹, and number 96. The lowest one's kinetic energy is 96% Bi, and the highest one's 100% O. With the field that a long polar wave brings, the polar vibrations reach 694 cm⁻¹ at most, so the highest frequency is still the 716 of one that isn't polar."]}, "run_times": {"this_calculation": ["Our DFT code, r²SCAN+D3 DFPT Γ-point phonons, permittivity and Born charges with their ground state (33 atoms, 3×3×3 k-mesh, 4×4×4 k-mesh for the field's response in a reduced basis): 9.4 min on 16 vCPUs (AMD EPYC)."]}}